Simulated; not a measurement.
{"formula": "LaPt", "space_group": "Cmcm", "property": "relaxed structure and ground state", "method": {"name": "vdW-DF2", "program": "VASP 6.6.1", "in_general": "The crystal is relaxed with density functional theory in VASP, a plane-wave PAW code, using vdW-DF2, a nonlocal van der Waals functional, with spin. DFT starts from a learned potential's guess (PET-MAD or PET-OMat) where that lies near the starting structure, and from the starting structure too where the guess goes far. A few collinear magnetic orders are tried wherever a moment survives, and the relaxation keeps the starting symmetry unless such an order lowers it. All this is at 0 K, for perfectly ordered crystals, without zero-point energy, spin–orbit coupling or a Hubbard U. VASP gives the energies, forces and stresses, and our own optimiser moves the atoms and the cell, with the stress corrected for the finite cutoff."}, "values": {"volume_Å3_per_atom": 28.3, "density_g_per_cm3": 9.8, "formation_energy_eV_per_atom": -1.434, "band_gap_eV": 0.0, "magnetic_order": "none"}, "structure": {"cell": {"a": 4.116, "b": 11.834, "c": 4.649}, "sites": [["La", "4c", 0, 0.1348, 0.25], ["Pt", "4c", 0, 0.3984, 0.25]], "relaxed_in": "vdW-DF2", "starting_structure": "a calculated one from the Materials Project", "before_relaxation": {"space_group": "Cmcm", "cell": {"a": 3.985, "b": 11.166, "c": 4.546}, "sites": [["La", "4c", 0, 0.1356, 0.25], ["Pt", "4c", 0, 0.4088, 0.25]]}}, "notes_on_the_results": {"notes": ["Relaxed LaPt: space group Cmcm, 4 atoms in the primitive cell, 28.30 Å³ per atom, 9.80 g/cm³", "Neighbours: La has 7 Pt (1 at 3.12, 4 at 3.13 and 2 at 3.47 Å) and 2 La at 3.95 Å. Pt has 7 La (1 at 3.12, 4 at 3.13 and 2 at 3.47 Å) and 2 Pt at 3.34 Å.", "Formation energy: −1.434 eV per atom, from double hcp La (space group P6_3/mmc) and fcc Pt (space group Fm-3m).", "Magnetism: no moments. No lower state came from starting with parallel or opposed spins.", "Band gap (vdW-DF2): none, so it is a metal. The density of states at the Fermi level, averaged over about 0.1 eV, is 0.91 per eV per atom."]}, "run_times": {"this_calculation": ["VASP, vdW-DF2 single point, 8 runs (light settings): from 34 s (4 atoms, 200 k-points) to 2.1 min (8 atoms, 100 k-points, spin-polarised) on 16 vCPUs, summing to 10 min.", "The learned potential PET-OMat, finite-difference Hessian to precondition DFT's relaxation, 2 runs (4 atoms): 8 to 11 s each on 4 vCPUs (Intel Xeon).", "VASP, vdW-DF2 relaxation, 2 runs (4 atoms): 5.3 min (200 k-points, 7 steps) and 12 min (1,050 k-points, 6 steps) on 16 vCPUs (AMD EPYC).", "VASP, vdW-DF2 single point with band energies (4 atoms, 420 k-points, bands at 168 k-points): 2.6 min on 16 vCPUs (Intel Xeon).", "Together these used 8.1 vCPU-hours."]}}